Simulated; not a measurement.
{"step": "SiHBr3* → SiBr3* + H*", "face": "C54-TiSi₂(111)", "about": "Part of a network of reactions for the thermal atomic layer deposition of TiSi2 on itself. The slab was cut from the crystal at rev-vdW-DF2's lattice (a = 4.805, b = 8.267, c = 8.541 Å), and is 6.9 Å thick, with its lowest 42% of atoms held and Si outermost. In rev-vdW-DF2 it had the lowest surface energy of 26 endings of 9 low-index faces that aren't polar, each in its smallest cell, at chemical potentials midway between those of the film's equilibria with its two neighbouring solids. In rev-vdW-DF2's tests of this slab with Cl, CO and an adatom, a finer k-mesh than the energies' moved an energy of adsorption by up to 0.01 eV (1.1%), a wider cell (where the site was the same) by 0.006 eV (0.5%), and more held layers by 0.04 eV (3.5%), where the percentages are of those energies' mean size. The film is taken to be this form of the crystal, though it may grow in another, or be amorphous.", "method": "Plane-wave PAW DFT in our DFT code. rev-vdW-DF2 made the structures and vibrations, from starts that learned potentials proposed, and r²SCAN+rVV10, optB88-vdW and RPBE are single points on those structures. optB88-vdW is close kin to rev-vdW-DF2, so their agreement shows little, and RPBE has no dispersion, so it binds large fragments too weakly. A star marks what is adsorbed. Each fragment is alone in its cell on a clean face, where a film that grows is crowded and rough. Energies are electronic, with no zero-point energy unless they say so. The slab is Ti24Si48, with its lowest 30 atoms held, in a cell of 1.36 nm² by 22.5 Å, with a dipole correction. Its k-mesh is 2×2 shifted for structures and 3×3 for energies, which are extrapolated from a Gaussian smearing of 0.2 eV. Each energy had a search for lower electronic states. rev-vdW-DF2's also tested for a magnet, and the other methods have spin only where it found one. Wavenumbers are with the slab held still, so by the reduced mass the stretch of a bond to one of its atoms is too low, by up to about half where that atom is much the lighter. Reactants and products are each at their lowest found, and apart, from runs that aren't among those timed here. For a metal complex that any cycle doses, a whole silane, H2, O2, O3 and N2O, that is only among the forms in which it lands from the gas. Free molecules and solids were relaxed in rev-vdW-DF2 too, in cells and meshes of their own, and each method has one cutoff for them and the slab. Atoms count as bonded within 1.22 times the sum of their covalent radii plus 0.1 Å, and hollows of different stacking aren't told apart.", "search": "The learned potential PET-MAD began 18 scans and 40 guesses with the bonds half made, and refined the lowest, which it also tried at 24 other places. Another learned potential climbed from 32 copies of the lowest tops. DFT tried 2 of the lowest paths, and a lower one may exist. Moves between sites and conformers are taken to be faster than the step. One calculator jumped between all these structures, which is the likely cause of any warning on its trajectory's energy.", "known_errors": ["Against 15 barriers of small molecules on Ru, Rh, Ir and NiAl, derived from measurements (three are those of functionals that match molecular beams, one of them RPBE), the mean absolute error was 0.41 eV (46% of the mean size) in rev-vdW-DF2, 0.50 (55%) in r²SCAN+rVV10, 0.35 (39%) in optB88-vdW and 0.16 (18%) in RPBE. On average rev-vdW-DF2 put the 7 from the gas 0.56 eV (77%) too low, the 5 splittings on the surface 0.29 eV (31%) too low and the 3 recombinations 0.28 eV (22%) too high. In rev-vdW-DF2, 29 differences between them of over 0.2 eV (0.87 on average) were 58% off, and 86% had the right sign. So rev-vdW-DF2 missed our pass mark (0.2 eV and 25%, with differences under 50% off and 85% right in sign). RPBE met it. Trends between faces are barely tested. No measured case had a halogen, a precursor or a large ligand, or was on Mo or a silicide.", "A random 162 steps were searched again on PET-MAD alone, about three times as hard and from another seed. In rev-vdW-DF2 its top was over 0.1 eV lower (about 14% of a typical barrier) in 24, and that much higher in 11. Only 10 of the lower ones were converged saddles that lead to the products, and those were at most 0.5 eV lower.", "As a test of the program alone, VASP made r²SCAN+rVV10 single points on the same structures for 1099 steps of smaller fragments without spin. Its barriers differed from our DFT code's by a mean 0.004 eV (0.6% of their mean size), and by at most 0.03."], "outcome": "On the lowest proposed path DFT found no saddle, and its start relaxed straight to the products. The top is no stationary point: DFT relaxed it with its reacting coordinates held where PET-MAD's path was highest, and with springs on any other bond within the adsorbate that was about to part.", "reaction_energy_eV": {"rev-vdW-DF2": -0.88, "r²SCAN+rVV10": -0.8, "optB88-vdW": -0.76, "RPBE": -0.46, "range": "0.42 eV, 58% of their mean size (0.12 eV without RPBE)", "signs": "agree"}, "in_rev-vdW-DF2": {"apart": {"SiHBr3*": "no bond to the slab", "SiBr3*": "Si to 1 Si and 1 Ti", "H*": "H to 1 Si and 1 Ti"}, "along_the_path": {"top": {"eV_against_the_top_on_the_structures_mesh": 0.0, "parting_Si2–H3_Å": 1.54, "bonded": "Si to 1 Ti; H to 1 Ti"}, "after": {"eV_against_the_top_on_the_structures_mesh": -0.44, "parting_Si2–H3_Å": 2.08, "bonded": "Si to 1 Si and 1 Ti; H to 1 Si and 1 Ti"}}, "at_the_top": {"bonds_to_the_slab_Å": {"Si2–Ti(s)": [3.11], "H3–Ti(s)": [1.92]}, "own_bonds_Å": {"Br1–Si2": 2.25, "Si2–H3": 1.54, "Si2–Br4": 2.23, "Si2–Br5": 2.23}, "bader_charge_e": -0.22, "bader_charges_e": {"Br1": -0.63, "Si2": 2.33, "H3": -0.66, "Br4": -0.63, "Br5": -0.63}, "work_function_eV": {"clean": 4.68, "with_it": 4.79}, "d_band_centre_of_the_bonded_atoms_when_clean_eV": 1.13, "largest_move_of_a_slab_atom_Å": 0.11, "wavenumbers_cm-1": "90i 5 18 21 58 66 96 110 122 241 352 426 442 953 1802", "structure_Å": "Br1 0.00 0.00 3.34; Si2 -1.62 -1.06 2.20; H3 -0.88 -1.03 0.85; Br4 -3.53 -0.07 2.82; Br5 -1.58 -3.18 2.90; Ti(s) -1.63 -0.72 -0.89"}}, "notes": ["SiHBr3* is taken as it lands from the gas, with no full bond from its Si to the slab. A form with one may be much lower, and may be the one in which it lands on another face.", "In RPBE the reactant lies above the free molecule at this structure, so that method's rates here mean little.", "In rev-vdW-DF2, r²SCAN+rVV10 the top lies below the reactants or the products, so the barrier is only the rise to the higher of those."], "run_times": ["a search for a fragment's poses with the learned potential PET-MAD (77 atoms): 497 s on 16 vCPUs (AMD EPYC).", "a search for a step's saddles with the learned potential PET-MAD (77 atoms): 974 s on 16 vCPUs (AMD EPYC).", "rev-vdW-DF2 search for a saddle and its ends in our DFT code, with the learned potential PET-MAD choosing the steps, 2 runs (77 atoms): 127 to 825 s each on 16 vCPUs (AMD EPYC).", "rev-vdW-DF2 relaxation of a slab in our DFT code (72 atoms): 25 s on 16 vCPUs (AMD EPYC).", "rev-vdW-DF2 single point on a slab in our DFT code, with a search for lower electronic states, 3 runs (72 to 77 atoms): 15 to 226 s each on 16 vCPUs (AMD EPYC).", "r²SCAN+rVV10 single point on a slab in our DFT code, with a search for lower electronic states, 2 runs (72 to 77 atoms): 68 to 153 s each on 16 vCPUs (AMD EPYC).", "optB88-vdW single point on a slab in our DFT code, with a search for lower electronic states, 2 runs (72 to 77 atoms): 23 to 46 s each on 16 vCPUs (AMD EPYC).", "RPBE single point on a slab in our DFT code, with a search for lower electronic states, 2 runs (72 to 77 atoms): 23 to 31 s each on 16 vCPUs (AMD EPYC).", "searches for saddles and their ends with a learned potential, and not DFT (77 atoms): 19 s on one shared H100.", "rev-vdW-DF2 force constants of an adsorbate by finite differences in our DFT code (77 atoms): 293 s on 16 vCPUs (AMD EPYC)."]}